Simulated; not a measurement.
{"formula": "AlCl3", "space_group": "C2/m", "property": "relaxed structure and ground state", "method": {"name": "rVV10", "program": "VASP 6.6.1", "in_general": "The crystal is relaxed with density functional theory in VASP, a plane-wave PAW code, using rVV10, a nonlocal van der Waals functional, with spin. DFT starts from a learned potential's guess (PET-MAD or PET-OMat) where that lies near the starting structure, and from the starting structure too where the guess goes far. A few collinear magnetic orders are tried wherever a moment survives, and the relaxation keeps the starting symmetry unless such an order lowers it. All this is at 0 K, for perfectly ordered crystals, without zero-point energy, spin–orbit coupling or a Hubbard U. VASP gives the energies, forces and stresses, and our own optimiser moves the atoms and the cell, with the stress corrected for the finite cutoff."}, "structure": {"cell": {"a": 5.985, "b": 10.356, "c": 6.101, "beta": 108.65}, "sites": [["Al", "4g", 0, 0.1665, 0], ["Cl", "4i", 0.2184, 0, 0.2338], ["Cl", "8j", 0.247, 0.1778, 0.769]], "relaxed_in": "rVV10", "starting_structure": "a measured one from the Crystallography Open Database", "before_relaxation": {"space_group": "C2/m", "cell": {"a": 5.914, "b": 10.234, "c": 6.148, "beta": 108.25}, "sites": [["Al", "4g", 0, 0.1662, 0], ["Cl", "4i", 0.2147, 0, 0.2263], ["Cl", "8j", 0.2482, 0.1787, 0.7752]]}}, "values": {"volume_Å3_per_atom": 22.39, "density_g_per_cm3": 2.47, "formation_energy_eV_per_atom": -1.721, "band_gap_eV": 4.8, "least_direct_gap_eV": 4.9, "magnetic_order": "none"}, "measured": ["Measured at an unlisted temperature: a = 5.914 Å, b = 10.234 Å, c = 6.148 Å and β = 108.25° (Zhurnal Neorganicheskoi Khimii 37, 266, 1992; COD 1535669). The relaxed volume is 1.4% larger. In the measured cell, the relaxed fractional coordinates put every atom within 0.05 Å of its measured place."], "notes_on_the_results": {"notes": ["Relaxed AlCl₃: space group C2/m, 8 atoms in the primitive cell, 22.39 Å³ per atom, 2.47 g/cm³", "Neighbours: Al has 6 Cl at 2.35 Å [AlCl₆ octahedron, angles 85 to 94°]. Cl1 has 2 Al at 2.35 Å (94° apart). Cl2 has 2 Al at 2.35 Å (95° apart). The shortest Al–Al distance is 3.45 Å.", "The strongest bonds, judged by their lengths, form layers, and the shortest contact between those is Cl–Cl at 3.62 Å.", "Formation energy: −1.721 eV per atom, from fcc Al (space group Fm-3m) and Cl₂ molecules.", "Magnetism: no moments survive from a start with parallel spins.", "Band gap (rVV10): 4.80 eV, indirect, from the zone-boundary point k = (0, 1, 0) to the zone-boundary point k = (0.5, 0.5, −0.5). The least direct gap is 4.90 eV, at the zone-boundary point k = (0, 1, 0). Here k is in the reciprocal axes of the conventional cell."]}, "run_times": {"this_calculation": ["VASP, rVV10 single point (8 atoms, 3×3×3 k-mesh, spin-polarised, light settings): 27 s on 16 vCPUs (AMD EPYC).", "The learned potential PET-OMat, finite-difference Hessian to precondition DFT's relaxation, 2 runs (8 atoms): 9 s each on 4 vCPUs (AMD EPYC).", "VASP, rVV10 relaxation, 2 runs (8 atoms): 2.1 min (5×5×5 k-mesh, 3 steps) and 2.3 min (3×3×3 k-mesh, 6 steps) on 16 vCPUs (AMD EPYC).", "VASP, rVV10 single point with band energies (8 atoms, 60 k-points, bands at 143 k-points): 76 s on 16 vCPUs (AMD EPYC).", "Together these used 1.7 vCPU-hours."]}}